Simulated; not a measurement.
{"formula": "BiSb3Te6", "space_group": "R3m", "property": "vacancy", "of": {"defect": "Sb vacancy", "site": ["Sb", "3a", 0, 0, 0.4999], "charge": 0}, "method": {"name": "r²SCAN+rVV10 supercell, relaxed in a fixed cell", "program": "dft", "known_error": "In 25 pure metals the vacancy's energy was 0.3 eV from the measured one on average and up to 1.1 eV off, and five vacancies other than O's in compounds with a gap were 0.2 to 1.1 eV too low; no alloy or metallic compound was checked, and of magnetic compounds only two oxides, whose O vacancies were 0.3 and 0.9 eV too high."}, "notes": ["It is in a supercell of 70 atoms that repeats every 11.4 Å.", "In the compound the chemical potential of Sb is at most its element's, and wherever it is lower, the vacancy costs less by as much.", "This functional tends to spread holes that may really be localised, with a distortion and a deep level, and no starting structure was made to localise a single one.", "Only the neutral defect was calculated, though in a crystal with a gap a charged one may cost less.", "An element's sites are numbered in the order in which the structure lists them.", "The values leave out spin–orbit coupling.", "The remaining notes are on the crystal's structure and ground state.", "The ground state's two gaps alone don't show whether spin–orbit coupling has inverted the bands.", "Without spin–orbit coupling, the gap in r²SCAN+rVV10 of a compound of Pb, Bi or Po can be far wider than the real one, as it is in PbTe and Bi₂Te₃.", "With spin–orbit coupling a gap in r²SCAN+rVV10 is usually too narrow, unless the bands are inverted, so it needn't be nearer the real one than the gap without."], "caution": "Some of these results are doubtful; see the notes after them.", "structure": {"cell": {"a": 4.31, "c": 62.267}, "sites": [["Bi", "3a", 0, 0, 0], ["Sb", "3a", 0, 0, 0.1034], ["Sb", "3a", 0, 0, 0.4999], ["Sb", "3a", 0, 0, 0.6017], ["Te", "3a", 0, 0, 0.1937], ["Te", "3a", 0, 0, 0.2999], ["Te", "3a", 0, 0, 0.4097], ["Te", "3a", 0, 0, 0.6949], ["Te", "3a", 0, 0, 0.8017], ["Te", "3a", 0, 0, 0.9081]], "relaxed_in": "r²SCAN+rVV10", "starting_structure": "a calculated one from the Materials Project"}, "values": {"formation_energy_with_its_atom_put_in_its_element_eV": 0.84, "the_same_with_no_atom_moved_eV": 1.36, "element_as": "rhombohedral Sb (space group R-3m)", "change_of_net_moment_muB": null}, "ground_state": {"method": "r²SCAN+rVV10", "program": "dft", "energy_above_hull_meV_per_atom": 0, "magnetic_order": "none"}, "notes_on_the_results": {"notes": ["Of the sites that DFT relaxed, the cheapest is Sb2.", "Relaxing moves the nearest atoms: 6 Te by 0.04 Å inwards.", "It has no moment in this cell, where both spins share an odd number of electrons equally, though a lone vacancy would have at least one unpaired. The crystal's gap in r²SCAN+rVV10 is 0.39 eV, and the vacancy leaves 3.0 holes in the valence band or near it. Electrons or holes crowd the band of so small a cell, and an estimate of that, 0.74 eV, has been taken off the energy. Even so, the vacancy's energy can lie 0.5 eV from a lone one's.", "A learned potential (PET-OMat) gave DFT its first guesses, and found no other low minimum by pushing the atoms around this vacancy. Nine further starting structures for DFT had a new bond between two of the vacancy's anions. Those gave no clearly lower form. Also relaxed: Sb1, 0.02 eV higher (its largest move is Sb's 0.20 Å); Sb3 from its first guess, 0.23 eV higher (its largest move is Bi's 0.19 Å); Sb3 from a starting structure with bonded anions, 1.02 eV higher (its largest move is Te's 0.93 Å and its shortest new contact is Te–Te at 2.81 Å)."]}, "run_times": {"this_property": ["The learned potential PET-OMat, relaxations of a supercell with a vacancy (69 atoms, 3 defect positions): 54 s on 16 vCPUs (Intel Xeon).", "r²SCAN+rVV10 relaxation in a fixed cell, 12 runs (69 atoms, 4 k-points): from 53 s (5 steps) to 2.1 min (9 steps) on 16 vCPUs, summing to 18 min.", "r²SCAN+rVV10 relaxation in a fixed cell (70 atoms, 4 k-points, 5 steps): 5 s on one H100 GPU.", "r²SCAN+rVV10 single point, 26 runs (69 atoms): from 29 s (4 k-points) to 2.7 min (4 k-points, spin-polarised) on 16 vCPUs, summing to 35 min.", "r²SCAN+rVV10 single point, 2 runs (69 atoms, 4 k-points): 3 s and 5 s (spin-polarised) on one H100 GPU.", "r²SCAN+rVV10 single point, 3 runs: from 13 s (10 atoms, 28 k-points) to 2.7 min (69 atoms, 4 k-points) on 4 vCPUs (Intel Xeon), summing to 4.0 min.", "Together these used 15 vCPU-hours and 13 s of an H100.", "Its runs, timed or not, include those on the perfect crystal, but not any shared ones behind its element's energy."]}}